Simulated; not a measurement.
{"formula": "EuGa4", "space_group": "I4/mmm", "property": "magnetic ordering temperature, exchange couplings and magnons", "method": {"name": "r²SCAN+U (U = 5.4 eV on Eu) linear response, with a classical Monte Carlo", "program": "The DFT code and UppASD 6.0.2"}, "notes": ["These values belong to the calculated collinear order, which may well not be the real one, and another order would have others.", "The spins are turned slightly, with all the electrons free to relax, and the energy is mapped on E = −Σ J e·e over pairs of unit vectors, so a positive J favours parallel spins.", "The model leaves out anisotropy, which can hold a collinear order against a small gain.", "The Curie–Weiss temperature is much rougher than an ordering temperature, and can have the wrong sign where couplings compete.", "A coupling's neighbours are the number of such pairs that an atom of its first site has, on average.", "The remaining notes are on the crystal's structure and ground state.", "r²SCAN puts Eu's filled 4f levels too high, which narrows the gap of a compound of divalent Eu or closes it, and its volume can be 5% too small.", "r²SCAN can choose the wrong magnetic order in a metal."], "caution": "Some of these results are doubtful; see the notes after them.", "structure": {"cell": {"a": 4.377, "c": 10.53}, "sites": [["Eu", "2a", 0, 0, 0], ["Ga", "4d", 0, 0.5, 0.25], ["Ga", "4e", 0, 0, 0.383]], "relaxed_in": "r²SCAN", "starting_structure": "a measured one from the Crystallography Open Database"}, "values": {"curie_temperature_K": null, "mean_field_temperature_K": null, "curie_weiss_temperature_K": -13, "model_keeps_the_order": false, "magnon_bandwidth_meV": null, "mean_spins_with_what_they_induce_μB": {"Eu": 7.03}, "chief_couplings": [{"pair": "Eu–Eu", "distance_Å": 4.38, "neighbours": 4, "J_meV": 0.25}, {"pair": "Eu–Eu", "distance_Å": 6.11, "neighbours": 8, "J_meV": 0.1}, {"pair": "Eu–Eu", "distance_Å": 6.19, "neighbours": 4, "J_meV": -0.09}, {"pair": "Eu–Eu", "distance_Å": 8.7, "neighbours": 16, "J_meV": -0.11}, {"pair": "Eu–Eu", "distance_Å": 10.67, "neighbours": 8, "J_meV": -0.25}, {"pair": "Eu–Eu", "distance_Å": 12.34, "neighbours": 16, "J_meV": -0.04}]}, "measured": ["The measured magnetic order is antiferromagnetic, with moments at the cell's corner and centre antiparallel, at 4.5 K, by neutron diffraction, on a single crystal (Kawasaki et al., arXiv:1607.02239, 2016).", "The measured Néel temperature is 16.4 K, by magnetic susceptibility, on a single crystal (Pakhira and Johnston, arXiv:2209.14776, 2022).", "The measured Weiss temperature is 0.5 ± 0.1 K, along c, by magnetic susceptibility, on a single crystal (Pakhira and Johnston, arXiv:2209.14776, 2022).", "The measured Weiss temperature is 2.27 K, in the basal plane, by magnetic susceptibility, on a single crystal (Pakhira and Johnston, arXiv:2209.14776, 2022).", "A real order can be non-collinear, or repeat over a longer distance than any of the few arrangements that are calculated.", "A measured Weiss temperature is the intercept of a fit, and depends on the range that is fitted and on the crystal field as well as on the exchange."], "ground_state": {"method": "r²SCAN", "program": "dft", "energy_above_hull_meV_per_atom": 0, "magnetic_order": "ferromagnetic", "kind_of_order_is_decided_in_this_method": false}, "notes_on_the_results": {"notes": ["Europium's couplings are weak, so they can be sensitive to the PAW data, to the U, and to the orbitals on which that acts, which here are orthogonalised pseudo-atomic ones.", "In this calculation it is a metal.", "All of one atom's couplings add up to: Eu −3.25 meV. The model fades them out between 12 and 24 Å, and each sum is of the faded ones, though the chief couplings are given whole.", "Cooled in UppASD, the model ends in another collinear order, 3.7 meV per spin below this order. In that state the Eu–Eu pairs at 8.70 Å that are parallel in this order have a mean cosine of −1.00, and the Eu–Eu pairs at 10.67 Å that are parallel in this order have a mean cosine of −1.00.", "In a classical Monte Carlo (UppASD) the cooled state orders at 14 K, against 16 K in mean field. Since that state isn't the collinear order that was calculated, neither of its temperatures is given as a value. Couplings from small turns may not hold so far from the calculated order, so they suggest only that turning some spins would lower it.", "The response is on a k-mesh of 864 points, with a smearing of 0.1 eV.", "A metal's distant couplings converge slowly. In our test on 142 metals of up to 16 atoms, by the force theorem, a k-mesh 1.5 times as fine, with the couplings faded out by 36 Å, changed the mean-field temperature by a median 1%. It changed those stiffnesses and magnon speeds that we would give as values by a median 3%, and one in ten by over 14%, and it reversed the order's stability against small turns in 9 of the metals.", "The remaining notes are on the crystal's structure and ground state.", "Learned potentials relaxed some other structures of this formula and put them higher, and DFT didn't calculate them, so one may still be lower.", "The magnetic order is undecided, since the lowest states are too close to rank with confidence."]}, "run_times": {"this_property": ["r²SCAN+U single point (5 atoms, 147 k-points, spin-polarised, light settings): 4 s on 4 vCPUs (AMD EPYC).", "r²SCAN+U single point with exchange couplings (5 atoms, 864 k-points, spin-polarised): 11 min on 8 vCPUs (Intel Xeon).", "UppASD, classical Heisenberg Monte Carlo temperature scan with the model's ground state (1 spin and 278 couplings per cell, supercells of some thousands of spins): 5.5 min on 2 vCPUs (Intel Xeon).", "Together these used 96 vCPU-minutes."]}}